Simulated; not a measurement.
{"formula": "Rb2CrBr2Cl2", "space_group": "Cmce", "property": "Bader charges", "method": {"name": "r²SCAN+U+rVV10 (U = 1 eV on Cr), with Bader's analysis of the density", "program": "our DFT code", "known_error": "In our tests on over 100 crystals, our DFT code's and VASP's mean charges of an element differed by 0.01 e in the median, and by about 0.3 e at most, in perchlorates, where our DFT code's match a calculation with all the electrons."}, "notes": ["A Bader charge is not an oxidation state: in a salt it's usually smaller, and in an alloy it also counts how the atoms share the space.", "Our own script averages the atoms' charges, and gives any maximum of the density on a bond between two like atoms of a non-metal or metalloid to those atoms.", "The remaining notes are on the crystal's structure and ground state.", "In our tests on five chlorides and bromides, the gap in r²SCAN with a U was up to 1.5 eV too narrow.", "r²SCAN+U+rVV10 can choose the wrong magnetic order, or give one to a crystal that really has none."], "caution": "The crystal's structure or ground state is in some doubt; see the notes after the results.", "structure": {"cell": {"a": 16.485, "b": 7.174, "c": 7.173}, "sites": [["Rb", "8d", 0.3647, 0, 0], ["Cr", "4a", 0, 0, 0], ["Br", "8d", 0.1582, 0, 0], ["Cl", "8f", 0, 0.2352, 0.2352]], "relaxed_in": "r²SCAN+U+rVV10 (U = 1 eV on Cr)", "starting_structure": "a calculated one from the Materials Project"}, "values": {"mean_charges_e": {"Rb": 0.86, "Cr": 1.34, "Br": -0.75, "Cl": -0.78}, "mean_basin_volumes_Å3": {"Rb": 28.0, "Cr": 11.6, "Br": 43.0, "Cl": 27.7}}, "ground_state": {"method": "r²SCAN+U+rVV10", "program": "our DFT code", "energy_above_hull_meV_per_atom": 0, "magnetic_order": "ferromagnetic", "kind_of_order_is_decided_in_this_method": false}, "notes_on_the_results": {"notes": ["The remaining notes are on the crystal's structure and ground state.", "An estimate puts this formula's other structure higher. It rests on a stored DFT result in our DFT code's r²SCAN+U, shifted by a fit to the scale of our DFT code's r²SCAN+U+rVV10. Only the shift depends on a structure that a learned potential relaxed.", "The magnetic order is undecided, since the lowest states are too close to rank with confidence.", "The gap depends on the order: in r²SCAN+U+rVV10 and on the same k-points, another state, with opposed spins and no net moment, has a gap that is 0.07 eV wider."]}, "run_times": {"this_property": ["Our DFT code, r²SCAN+U+rVV10 single point with Bader charges (14 atoms, 120 k-points, spin-polarised): 32 s on 16 vCPUs (Intel Xeon)."]}}